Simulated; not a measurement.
{"material": "amorphous SiO₂/largely crystalline HfO₂ with an oxide layer of 75% Nb and 25% Ta", "family": "dipole layers between amorphous silica and largely crystalline hafnia", "design": {"dopant": "Ta", "codopant": "Nb", "share": 75}, "added_cations_1e14_per_cm2": {"Nb": 5.44, "Ta": 1.81}, "method": "Learned potentials made this structure. NEP89 quenched the two films, and PET-MAD relaxed them, and then, with every mass set to 25 u, melted the middle of the stack at 5000 K, held it at 3200 K for 4.5 ps, cooled it to 1400 K in 9 ps and then to 100 K, and relaxed it. r²SCAN at 500 eV (PAW, Γ point, dipole correction) then relaxed it for up to 12 steps, towards 0.12 eV/Å. Atoms tagged 0 stayed where the potentials put them, and those tagged 2 moved as one body. The undoped stacks' and crystalline oxides' values were calculated beforehand in the DFT code, with the same PAW files. A threshold shift is the vacuum step of a blank, which is the same stack with a layer of HfO₂, less this stack's.", "check_against_measurements": "This method missed its check: for six elements, differences between mean shifts were 0.32 V off, where 0.25 was allowed and predicting no change gives 0.44. That supports a large change's direction, and not its size. The other quantities are unchecked. No measured shift was compared for Nb.", "limits": "There is no silicon channel, gate metal or fixed charge, and the layer was put at the interface by hand. The potentials have no explicit long-range electrostatics. PET-MAD's energies favour large dipoles more than r²SCAN's do, so it probably exaggerates differences between layers. The slab's free faces can set its gap. The melt's height is fixed by an assumed volume for each oxide, which the added thickness mostly repeats.", "note": "This is one small glass. Its step scatters from glass to glass by 0.6 to 1.2 V, depending on the layer, so only the mean of many is a prediction. A state's shares are as the DFT code divides it among the atoms, and another division would give other shares.", "zero_of_the_shifts": "The blank only adds HfO₂ to HfO₂, which should shift nothing, yet its vacuum step lies 0.26 ± 0.05 V from that of the stack with no layer, for an unknown cause. So the zero of these shifts is unsure by about that much, and those from the blank were mostly more negative than the measured ones.", "threshold_shift_of_all_cells_V": {"mean": -0.292, "standard_error": 0.065, "cells": 128, "mean_from_the_stack_with_no_layer": -0.027}, "r2SCAN": {"vacuum_step_hafnia_less_silica_eV": -3.211, "slab_gap_eV": 1.587, "highest_filled_state_shares": {"O": 0.96, "Si": 0.04, "Hf": 0.0, "Nb": 0.0, "Ta": 0.0}, "lowest_empty_state_shares": {"O": 0.31, "Si": 0.0, "Hf": 0.05, "Nb": 0.6, "Ta": 0.04}, "threshold_shift_V": 1.521, "largest_force_left_eV_per_angstrom": 0.091, "dopants": {"Nb": {"effective_coordination_number": 5.25, "oxygen_bond_angstrom": 1.955, "share_of_its_oxygens_on_Si": 0.16, "share_of_its_oxygens_on_Hf": 0.75}, "Ta": {"effective_coordination_number": 4.5, "oxygen_bond_angstrom": 1.908, "share_of_its_oxygens_on_Si": 0.1, "share_of_its_oxygens_on_Hf": 0.8}}, "Si_O_Si_bridges": 45, "oxygens_on_one_Si": 7, "O_O_bonds": 0}, "structure_from_the_learned_potentials": {"cell_angstrom": [10.5, 10.5, 30.0], "elements": "O O O O O O O O O Si O O Si Si O Si Si Si O O O O O O O Si O O O O O Si O O O O O O O O O O Si Si Si O Si O O O Si O O O Si Si O O Si Si Si O Si O Si Si O O Si O Si Si O Hf O O O O O O O Hf Hf O O O Hf Hf O Hf O O O Hf Hf O Hf O O O Hf O O O O O O Hf O O O O Hf O O Hf O Hf Hf O O O O Hf O Hf O O O O O Hf O Hf Hf O Hf Hf O Hf O Hf O O O O O O O Nb Nb O Ta O O O O O O Nb O O Nb O O O Nb Ta Nb O O O", "tags": "1001000100101011101011011101100011011110001100100000001011101111101100002221211212211121211222111111121212112122211111221221121112222212212221221111111111111111111111111111", "positions_angstrom": [[2.71, 2.045, 10.69], [7.977, 2.748, 7.008], [0.426, 9.484, 7.591], [2.243, 7.036, 18.621], [2.584, 2.646, 5.881], [4.185, 0.449, 6.342], [9.515, 9.741, 5.404], [1.669, 5.533, 10.106], [2.039, 4.202, 7.907], [7.746, 1.691, 8.204], [8.036, 4.392, 15.34], [6.371, 1.012, 7.747], [2.835, 0.922, 9.549], [0.568, 9.525, 5.964], [3.957, 3.788, 12.391], [5.208, 4.775, 9.749], [1.498, 6.352, 11.504], [9.56, 9.828, 8.378], [6.841, 9.818, 10.114], [1.297, 8.131, 5.467], [8.428, 6.21, 10.271], [4.463, 0.722, 9.587], [8.597, 4.931, 5.767], [8.268, 8.395, 11.868], [7.602, 2.21, 9.701], [2.798, 0.534, 13.532], [0.085, 3.268, 6.379], [10.094, 3.684, 13.636], [5.417, 5.612, 11.164], [8.351, 9.051, 7.623], [9.152, 0.88, 8.208], [5.559, 10.349, 7.0], [3.871, 1.365, 12.774], [0.035, 7.012, 11.564], [2.138, 6.81, 7.643], [2.214, 9.991, 10.096], [9.496, 9.487, 9.949], [5.848, 1.877, 11.673], [2.458, 6.671, 15.478], [9.245, 4.48, 8.351], [2.243, 1.184, 8.033], [7.773, 6.522, 7.718], [8.942, 6.947, 11.607], [2.758, 5.543, 14.238], [9.147, 3.828, 6.842], [1.614, 5.299, 5.584], [4.231, 2.439, 11.456], [8.038, 7.598, 5.381], [1.598, 0.23, 5.631], [6.657, 4.666, 8.978], [1.607, 3.85, 6.389], [4.051, 5.562, 8.901], [10.165, 6.702, 6.747], [6.602, 9.758, 5.86], [7.384, 1.955, 11.281], [1.216, 6.734, 6.308], [2.477, 9.664, 12.726], [4.19, 6.003, 13.628], [5.276, 9.831, 9.759], [2.69, 1.112, 6.464], [4.984, 4.999, 12.611], [1.727, 5.626, 12.971], [8.218, 9.719, 10.95], [4.512, 9.034, 10.939], [2.912, 9.091, 11.265], [8.066, 5.465, 8.898], [4.702, 3.304, 10.044], [6.3, 4.534, 13.405], [8.619, 6.443, 6.345], [5.19, 9.317, 8.232], [2.451, 5.576, 8.655], [8.099, 9.102, 6.011], [5.567, 3.962, 22.801], [4.097, 7.463, 24.189], [2.801, 2.216, 24.564], [4.275, 5.743, 20.592], [5.244, 9.212, 24.614], [6.969, 5.836, 20.759], [10.286, 3.176, 16.339], [8.096, 3.964, 22.611], [9.907, 5.908, 17.192], [6.683, 5.712, 23.092], [1.432, 2.215, 23.089], [10.34, 0.445, 16.012], [2.104, 4.255, 18.631], [9.552, 5.693, 20.694], [1.434, 9.214, 23.087], [0.456, 5.592, 19.084], [10.495, 2.212, 24.615], [2.998, 0.391, 20.463], [7.334, 5.97, 17.578], [2.802, 9.217, 24.561], [2.8, 5.718, 24.563], [4.097, 0.462, 24.191], [8.522, 3.845, 20.549], [2.241, 2.218, 20.881], [3.033, 4.046, 20.453], [5.039, 2.459, 17.235], [9.933, 7.511, 19.079], [1.934, 0.099, 18.793], [8.631, 4.02, 17.164], [2.847, 7.464, 22.604], [4.239, 9.173, 20.666], [5.242, 5.712, 24.614], [7.515, 8.141, 18.893], [8.051, 5.715, 24.568], [9.583, 2.236, 20.935], [8.271, 0.392, 16.07], [0.317, 3.965, 22.802], [7.001, 2.25, 20.851], [0.318, 7.465, 22.801], [10.495, 9.214, 24.614], [9.348, 7.464, 24.194], [5.029, 7.741, 15.849], [7.727, 2.005, 17.253], [5.741, 5.486, 19.102], [0.534, 8.963, 17.447], [1.722, 0.018, 16.652], [4.096, 3.962, 24.192], [8.097, 0.464, 22.61], [6.875, 9.147, 21.009], [8.053, 2.216, 24.569], [8.098, 7.463, 22.61], [3.259, 3.528, 17.012], [9.762, 0.352, 18.921], [6.684, 2.214, 23.094], [8.669, 1.57, 14.524], [5.582, 9.903, 17.55], [7.121, 0.393, 19.108], [2.846, 0.464, 22.605], [5.569, 0.464, 22.802], [9.349, 0.463, 24.193], [0.318, 0.464, 22.798], [1.432, 5.716, 23.088], [3.19, 7.402, 20.415], [5.243, 2.213, 24.619], [6.685, 9.214, 23.091], [8.531, 0.621, 20.58], [5.571, 7.463, 22.801], [9.347, 3.963, 24.196], [8.052, 9.216, 24.567], [8.464, 7.472, 20.616], [2.844, 3.964, 22.608], [10.494, 5.714, 24.617], [4.913, 7.568, 18.916], [1.72, 5.712, 20.861], [4.769, 3.583, 19.479], [2.537, 7.55, 11.316], [8.558, 6.096, 12.93], [0.35, 9.429, 19.228], [8.182, 4.367, 13.476], [6.49, 10.354, 15.11], [4.974, 9.594, 15.839], [3.202, 9.043, 17.002], [4.339, 5.461, 17.445], [3.374, 10.467, 15.021], [8.39, 8.77, 16.311], [9.505, 9.249, 20.84], [7.173, 3.852, 18.85], [3.452, 7.143, 16.979], [2.308, 1.868, 16.86], [1.701, 9.135, 20.846], [6.132, 2.105, 18.695], [4.777, 0.813, 19.592], [8.262, 0.625, 11.737], [1.456, 1.291, 14.05], [5.77, 9.367, 19.435], [8.627, 7.364, 17.468], [10.42, 2.256, 14.745], [2.788, 4.212, 15.195], [8.118, 3.207, 11.987], [9.793, 3.972, 18.909]]}, "structure_after_r2SCAN": {"cell_angstrom": [10.5, 10.5, 30.0], "elements": "O O O O O O O O O Si O O Si Si O Si Si Si O O O O O O O Si O O O O O Si O O O O O O O O O O Si Si Si O Si O O O Si O O O Si Si O O Si Si Si O Si O Si Si O O Si O Si Si O Hf O O O O O O O Hf Hf O O O Hf Hf O Hf O O O Hf Hf O Hf O O O Hf O O O O O O Hf O O O O Hf O O Hf O Hf Hf O O O O Hf O Hf O O O O O Hf O Hf Hf O Hf Hf O Hf O Hf O O O O O O O Nb Nb O Ta O O O O O O Nb O O Nb O O O Nb Ta Nb O O O", "tags": "1001000100101011101011011101100011011110001100100000001011101111101100002221211212211121211222111111121212112122211111221221121112222212212221221111111111111111111111111111", "positions_angstrom": [[2.711, 2.076, 10.672], [7.977, 2.748, 7.008], [0.426, 9.484, 7.591], [2.259, 7.09, 18.544], [2.584, 2.646, 5.881], [4.185, 0.449, 6.342], [9.515, 9.741, 5.404], [1.655, 5.541, 10.098], [2.039, 4.202, 7.907], [7.746, 1.691, 8.204], [8.049, 4.436, 15.292], [6.371, 1.012, 7.747], [2.834, 0.942, 9.541], [0.568, 9.525, 5.964], [3.952, 3.826, 12.377], [5.214, 4.791, 9.73], [1.482, 6.39, 11.465], [9.56, 9.828, 8.378], [6.844, 9.843, 10.106], [1.297, 8.131, 5.467], [8.424, 6.221, 10.273], [4.464, 0.736, 9.6], [8.597, 4.931, 5.767], [8.252, 8.424, 11.873], [7.58, 2.222, 9.694], [2.793, 0.557, 13.488], [0.085, 3.268, 6.379], [10.108, 3.714, 13.563], [5.419, 5.646, 11.141], [8.351, 9.051, 7.623], [9.152, 0.88, 8.208], [5.559, 10.349, 7.0], [3.844, 1.427, 12.763], [0.039, 7.093, 11.521], [2.138, 6.81, 7.643], [2.22, 10.009, 10.094], [9.497, 9.489, 9.953], [5.845, 1.897, 11.697], [2.447, 6.692, 15.425], [9.245, 4.48, 8.351], [2.243, 1.184, 8.033], [7.773, 6.522, 7.718], [8.948, 6.992, 11.577], [2.736, 5.571, 14.171], [9.147, 3.828, 6.842], [1.614, 5.299, 5.584], [4.231, 2.47, 11.431], [8.038, 7.598, 5.381], [1.598, 0.23, 5.631], [6.657, 4.666, 8.978], [1.607, 3.85, 6.389], [4.051, 5.562, 8.901], [10.165, 6.702, 6.747], [6.602, 9.758, 5.86], [7.37, 1.97, 11.265], [1.216, 6.734, 6.308], [2.502, 9.674, 12.709], [4.165, 6.052, 13.582], [5.282, 9.844, 9.748], [2.69, 1.112, 6.464], [4.972, 5.043, 12.574], [1.685, 5.662, 12.939], [8.218, 9.744, 10.939], [4.528, 9.054, 10.943], [2.928, 9.1, 11.24], [8.066, 5.465, 8.898], [4.726, 3.322, 10.048], [6.283, 4.603, 13.401], [8.619, 6.443, 6.345], [5.19, 9.317, 8.232], [2.451, 5.576, 8.655], [8.099, 9.102, 6.011], [5.608, 4.018, 22.699], [4.139, 7.518, 24.086], [2.843, 2.271, 24.461], [4.3, 5.789, 20.486], [5.285, 9.268, 24.512], [6.995, 5.888, 20.671], [10.306, 3.226, 16.26], [8.138, 4.02, 22.509], [9.939, 5.959, 17.108], [6.725, 5.768, 22.99], [1.474, 2.271, 22.986], [10.304, 0.516, 15.989], [2.126, 4.314, 18.539], [9.583, 5.755, 20.607], [1.475, 9.27, 22.984], [0.478, 5.648, 18.986], [10.536, 2.268, 24.513], [3.023, 0.444, 20.35], [7.351, 6.034, 17.516], [2.844, 9.273, 24.459], [2.842, 5.774, 24.46], [4.138, 0.518, 24.089], [8.548, 3.903, 20.446], [2.277, 2.268, 20.786], [3.057, 4.101, 20.345], [5.037, 2.471, 17.141], [9.942, 7.565, 18.984], [1.972, 0.133, 18.69], [8.667, 4.058, 17.08], [2.888, 7.52, 22.502], [4.269, 9.23, 20.57], [5.283, 5.767, 24.511], [7.537, 8.216, 18.797], [8.093, 5.771, 24.465], [9.592, 2.287, 20.848], [8.266, 0.442, 15.988], [0.358, 4.021, 22.7], [7.022, 2.295, 20.748], [0.359, 7.52, 22.698], [10.537, 9.27, 24.512], [9.389, 7.52, 24.092], [5.052, 7.766, 15.788], [7.724, 2.065, 17.17], [5.762, 5.531, 18.992], [0.547, 9.01, 17.356], [1.717, 0.087, 16.534], [4.137, 4.017, 24.09], [8.139, 0.52, 22.507], [6.914, 9.234, 20.913], [8.095, 2.272, 24.466], [8.14, 7.519, 22.507], [3.273, 3.571, 16.92], [9.803, 0.416, 18.834], [6.726, 2.27, 22.991], [8.639, 1.623, 14.456], [5.546, 9.969, 17.469], [7.16, 0.431, 18.979], [2.888, 0.52, 22.503], [5.61, 0.52, 22.699], [9.391, 0.518, 24.09], [0.36, 0.52, 22.695], [1.474, 5.771, 22.986], [3.224, 7.451, 20.314], [5.285, 2.269, 24.516], [6.726, 9.269, 22.989], [8.554, 0.664, 20.473], [5.612, 7.519, 22.698], [9.388, 4.019, 24.093], [8.094, 9.272, 24.464], [8.484, 7.523, 20.509], [2.886, 4.02, 22.505], [10.536, 5.77, 24.514], [4.938, 7.623, 18.824], [1.749, 5.763, 20.775], [4.786, 3.624, 19.38], [2.554, 7.56, 11.301], [8.593, 6.127, 12.909], [0.374, 9.477, 19.134], [8.155, 4.409, 13.418], [6.498, 10.368, 15.021], [4.985, 9.624, 15.741], [3.186, 9.069, 16.89], [4.355, 5.487, 17.364], [3.403, 10.531, 14.974], [8.403, 8.814, 16.214], [9.543, 9.297, 20.746], [7.186, 3.9, 18.758], [3.472, 7.185, 16.888], [2.298, 1.926, 16.81], [1.732, 9.194, 20.756], [6.15, 2.153, 18.58], [4.811, 0.86, 19.51], [8.26, 0.651, 11.726], [1.428, 1.238, 14.058], [5.791, 9.421, 19.33], [8.653, 7.413, 17.362], [10.403, 2.299, 14.661], [2.771, 4.233, 15.118], [8.098, 3.248, 11.954], [9.821, 4.022, 18.836]]}, "run_times": ["melt and quench of 2 cells with the learned potential PET-MAD, 64 runs (172 atoms): 2,526 to 6,703 s each on 4 vCPUs (AMD EPYC, Intel Xeon).", "r²SCAN relaxation, 128 runs (172 atoms): 105 to 1,336 s each on 16 vCPUs (AMD EPYC, Intel Xeon).", "HSE06 single point, 4 runs (172 atoms): 536 to 884 s each on 16 vCPUs (AMD EPYC)."]}